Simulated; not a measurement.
{"step": "CH3C(C)NCHCHN* → CH3CC* + NCHCHN*", "face": "NiAl(110)", "about": "Part of a network of reactions for the thermal atomic layer deposition of NiAl on itself. The slab was cut from the crystal at rev-vdW-DF2's lattice (a = 2.881 Å), and is 6.2 Å thick, with its lowest 50% of atoms held and Al and Ni outermost. In rev-vdW-DF2 it had the lowest surface energy of 8 endings of 5 low-index faces that aren't polar, each in its smallest cell, at chemical potentials midway between those of the film's equilibria with its two neighbouring solids. In rev-vdW-DF2's tests of this slab with Cl, CO and an adatom, a finer k-mesh than the energies' moved an energy of adsorption by up to 0.02 eV (1.2%), a wider cell (where the site was the same) by 0.01 eV (1.1%), and more held layers by 0.04 eV (2.9%), where the percentages are of those energies' mean size.", "method": "Plane-wave PAW DFT in our DFT code. rev-vdW-DF2 made the structures and vibrations, from starts that learned potentials proposed, and r²SCAN+rVV10, optB88-vdW and RPBE are single points on those structures. optB88-vdW is close kin to rev-vdW-DF2, so their agreement shows little, and RPBE has no dispersion, so it binds large fragments too weakly. A star marks what is adsorbed. Each fragment is alone in its cell on a clean face, where a film that grows is crowded and rough. Energies are electronic, with no zero-point energy unless they say so. The slab is Al32Ni32, with its lowest 32 atoms held, in a cell of 0.94 nm² by 22.5 Å, with a dipole correction. Its k-mesh is 2×2 shifted for structures and 3×3 for energies, which are extrapolated from a Gaussian smearing of 0.2 eV. Each energy had a search for lower electronic states. rev-vdW-DF2's also tested for a magnet, and the other methods have spin only where it found one. Wavenumbers are with the slab held still, so by the reduced mass the stretch of a bond to one of its atoms is too low, by up to about half where that atom is much the lighter. Reactants and products are each at their lowest found, and apart, from runs that aren't among those timed here. Atoms count as bonded within 1.22 times the sum of their covalent radii plus 0.1 Å, and hollows of different stacking aren't told apart.", "search": "The learned potential PET-MAD began 18 scans and 40 guesses with the bonds half made, and refined the lowest, which it also tried at 24 other places. Another learned potential climbed from 32 copies of the lowest tops. DFT tried 4 of the lowest paths, and a lower one may exist. Moves between sites and conformers are taken to be faster than the step. One calculator jumped between all these structures, which is the likely cause of any warning on its trajectory's energy.", "known_errors": ["Against 15 barriers of small molecules on Ru, Rh, Ir and NiAl, derived from measurements (three are those of functionals that match molecular beams, one of them RPBE), the mean absolute error was 0.41 eV (46% of the mean size) in rev-vdW-DF2, 0.50 (55%) in r²SCAN+rVV10, 0.35 (39%) in optB88-vdW and 0.16 (18%) in RPBE. On average rev-vdW-DF2 put the 7 from the gas 0.56 eV (77%) too low, the 5 splittings on the surface 0.29 eV (31%) too low and the 3 recombinations 0.28 eV (22%) too high. In rev-vdW-DF2, 29 differences between them of over 0.2 eV (0.87 on average) were 58% off, and 86% had the right sign. So rev-vdW-DF2 missed our pass mark (0.2 eV and 25%, with differences under 50% off and 85% right in sign). RPBE met it. Trends between faces are barely tested. No measured case had a halogen, a precursor or a large ligand, or was on Mo or a silicide.", "A random 162 steps were searched again on PET-MAD alone, about three times as hard and from another seed. In rev-vdW-DF2 its top was over 0.1 eV lower (about 14% of a typical barrier) in 24, and that much higher in 11. Only 10 of the lower ones were converged saddles that lead to the products, and those were at most 0.5 eV lower.", "As a test of the program alone, VASP made r²SCAN+rVV10 single points on the same structures for 1099 steps of smaller fragments without spin. Its barriers differed from our DFT code's by a mean 0.004 eV (0.6% of their mean size), and by at most 0.03."], "outcome": "The top is a saddle that was converged on DFT's forces, with a negative curvature along its mode. DFT relaxations from its two sides gave the structures before and after it. Those could stop at 0.05 eV/Å, so either may be a shelf and no true minimum.", "top_above_the_reactants_eV": {"rev-vdW-DF2": 1.06, "r²SCAN+rVV10": 1.1, "optB88-vdW": 1.0, "RPBE": 1.03, "range": "0.10 eV, 10% of their mean size (0.10 eV without RPBE)"}, "reaction_energy_eV": {"rev-vdW-DF2": 0.11, "r²SCAN+rVV10": 0.12, "optB88-vdW": -0.04, "RPBE": 0.05, "range": "0.16 eV, of values near zero (0.16 eV without RPBE)", "signs": "differ"}, "rates": {"about": "By transition-state theory, at kT/h over the highest in free energy of the top and the two sides, with no tunnelling, diffusion or count of equivalent paths. Where two fragments meet, a constant is per site, and is to be multiplied by both coverages. The adsorbate's atoms vibrate harmonically on a rigid slab, with imaginary modes and those under 50 cm⁻¹ raised to that, which understates the entropy of what is loosely bound.", "°C": [200, 300, 400], "forward": {"rev-vdW-DF2_zero_point_change_to_the_top_eV": -0.09, "rev-vdW-DF2_prefactor_over_the_top_at_300_°C_per_s": "7.4e+12", "log10_rate_constant_per_s": {"rev-vdW-DF2": [2.5, 4.3, 5.7], "r²SCAN+rVV10": [2.0, 4.0, 5.3], "optB88-vdW": [3.1, 4.9, 6.1], "RPBE": [2.8, 4.6, 5.9], "range": [1.1, 0.9, 0.8], "range_without_RPBE": [1.1, 0.9, 0.8]}}, "backward": {"rev-vdW-DF2_zero_point_change_to_the_top_eV": 0.0, "rev-vdW-DF2_prefactor_over_the_top_at_300_°C_per_s": "1.7e+12", "log10_rate_constant_per_s": {"rev-vdW-DF2": [2.1, 3.9, 5.1], "r²SCAN+rVV10": [1.8, 3.6, 4.9], "optB88-vdW": [1.2, 3.2, 4.5], "RPBE": [1.9, 3.7, 5.0], "range": [0.9, 0.7, 0.6], "range_without_RPBE": [0.9, 0.7, 0.6]}}}, "in_rev-vdW-DF2": {"apart": {"CH3C(C)NCHCHN*": "C to 2 Al and 2 Ni; C to 1 Ni (×2); N to 1 Al; N to 1 Al and 2 Ni", "CH3CC*": "C to 1 Al and 2 Ni; C to 1 Al and 1 Ni", "NCHCHN*": "N to 2 Al and 1 Ni (×2)"}, "along_the_path": {"before": {"eV_against_the_top_on_the_structures_mesh": -0.59, "parting_C2–N7_Å": 1.36, "bonded": "C to 2 Al and 2 Ni; C to 1 Al; N to 1 Al; N to 2 Al and 1 Ni"}, "top": {"eV_against_the_top_on_the_structures_mesh": 0.0, "parting_C2–N7_Å": 1.96, "bonded": "C to 2 Al and 2 Ni; C to 1 Al and 1 Ni; N to 2 Al and 1 Ni (×2)"}, "after": {"eV_against_the_top_on_the_structures_mesh": -0.79, "parting_C2–N7_Å": 3.43, "bonded": "C to 2 Al and 2 Ni; C to 1 Al and 1 Ni; N to 2 Al and 1 Ni (×2)"}}, "at_the_top": {"bonds_to_the_slab_Å": {"C1–Ni(s)": [1.92, 2.01], "C1–Al(s)": [2.14, 2.19], "C2–Ni(s)": [1.97], "C2–Al(s)": [2.48], "N7–Al(s)": [2.02, 2.04], "N7–Ni(s)": [2.14], "N12–Al(s)": [1.94, 1.94], "N12–Ni(s)": [1.94]}, "own_bonds_Å": {"C1–C2": 1.37, "C2–C3": 1.49, "N7–C8": 1.42, "C8–C10": 1.35, "C10–N12": 1.41}, "bader_charge_e": -3.53, "bader_charges_e": {"C1": -1.13, "C2": -0.13, "C3": 0.06, "N7": -1.45, "C8": 0.29, "C10": 0.35, "N12": -1.67}, "work_function_eV": {"clean": 4.89, "with_it": 4.09}, "d_band_centre_of_the_bonded_atoms_when_clean_eV": -1.53, "largest_move_of_a_slab_atom_Å": 0.34, "wavenumbers_cm-1": "366i 140 144 171 244 269 275 292 364 371 382 428 440 465 495 546 697 800 849 909 978 994 1022 1071 1195 1323 1347 1407 1413 1425 1532 2922 2982 3011 3032 3072", "structure_Å": "C1 0.00 0.00 0.89; C2 0.21 1.17 1.58; C3 0.77 1.48 2.92; H4 0.08 1.17 3.73; H5 1.02 2.54 3.04; H6 1.70 0.89 3.05; N7 -1.20 2.50 1.31; C8 -1.89 2.95 2.46; H9 -1.51 2.65 3.44; C10 -2.98 3.75 2.38; H11 -3.49 4.09 3.29; N12 -3.51 4.17 1.15; Al(s) -1.72 1.04 0.02; Al(s) 1.59 -1.19 0.08; Ni(s) 1.10 1.31 -0.16; Ni(s) -1.00 -1.37 -0.01; Al(s) 0.06 3.54 0.08; Ni(s) -2.38 3.40 -0.22; Al(s) -3.36 5.79 0.10; Al(s) -5.00 3.53 0.09"}}, "run_times": ["a search for a fragment's poses with the learned potential PET-MAD (76 atoms): 725 s on 16 vCPUs (AMD EPYC).", "a search for a step's saddles with the learned potential PET-MAD (76 atoms): 555 s on 16 vCPUs (AMD EPYC).", "rev-vdW-DF2 search for a saddle and its ends in our DFT code, with the learned potential PET-MAD choosing the steps, 2 runs (76 atoms): 474 to 691 s each on 16 vCPUs (AMD EPYC).", "rev-vdW-DF2 relaxation of a slab in our DFT code (64 atoms): 23 s on 16 vCPUs (AMD EPYC).", "rev-vdW-DF2 single point on a slab in our DFT code, with a search for lower electronic states, 3 runs (64 to 76 atoms): 11 to 226 s each on 16 vCPUs (AMD EPYC).", "r²SCAN+rVV10 single point on a slab in our DFT code, with a search for lower electronic states, 2 runs (64 to 76 atoms): 71 to 143 s each on 16 vCPUs (AMD EPYC).", "optB88-vdW single point on a slab in our DFT code, with a search for lower electronic states, 2 runs (64 to 76 atoms): 18 to 59 s each on 16 vCPUs (AMD EPYC).", "RPBE single point on a slab in our DFT code, with a search for lower electronic states, 2 runs (64 to 76 atoms): 17 to 33 s each on 16 vCPUs (AMD EPYC).", "searches for saddles and their ends with a learned potential, and not DFT (76 atoms): 22 s on one shared H100.", "rev-vdW-DF2 force constants of an adsorbate by finite differences in our DFT code, 2 runs (76 atoms): 425 to 429 s each on 16 vCPUs (AMD EPYC)."]}